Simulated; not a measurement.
{"formula": "Mg3Cr4(PO4)6", "space_group": "P-1", "property": "electric field gradients and quadrupole couplings", "method": {"name": "r²SCAN+U (U = 1 eV on Cr)", "program": "dft", "known_error": "In our tests on 74 crystals, none a known magnet or with a U, 83 quadrupole couplings lay typically 10% from the measured ones, but small ones can be far off, and in four salts with nearly degenerate d orbitals Fe's Mössbauer splittings were mostly 1.6 to 3 times too large."}, "notes": ["The gradients are for atoms at rest. Vzz is the tensor's principal value of largest size. A coupling is the size of eQVzz/h, for the isotope's tabulated quadrupole moment Q (Stone, IAEA, INDC(NDS)-0833, 2021). A site's number counts its element's sites in the structure's order.", "The gradients are those of the magnetic state, whose order, uneven filling of the orbitals or slight distortion can give a site a gradient or an asymmetry that the structure's symmetry forbids. Where it makes a site's atoms differ, the largest is given. An NQR line leaves out the hyperfine field of that order, which would split it.", "The remaining notes are on the crystal's structure and ground state.", "In our tests on oxides, the gap in r²SCAN with a U missed measured ones by 0.5 eV on average, and was about as often too wide as too narrow.", "r²SCAN+U can choose the wrong magnetic order, or give one to a crystal that really has none."], "caution": "Some of these results are doubtful; see the notes after them.", "values": {"sites": {"Mg1": {"Vzz_1e21_V_per_m2": -2.09, "asymmetry": 0.29, "Vzz_axis": "towards a neighbouring O", "isotope": "25Mg", "quadrupole_coupling_size_MHz": 10.0, "highest_NQR_line_MHz": 2.97}, "Mg2": {"Vzz_1e21_V_per_m2": 2.32, "asymmetry": 0.48, "Vzz_axis": "at 88° to its shortest bond (to O)", "isotope": "25Mg", "quadrupole_coupling_size_MHz": 11.1, "highest_NQR_line_MHz": 3.21}, "Cr1": {"Vzz_1e21_V_per_m2": -2.65, "asymmetry": 0.17, "isotope": "53Cr", "quadrupole_coupling_size_MHz": 9.6, "highest_NQR_line_MHz": 4.82}, "Cr2": {"Vzz_1e21_V_per_m2": -3.69, "asymmetry": 0.29, "isotope": "53Cr", "quadrupole_coupling_size_MHz": 13.4, "highest_NQR_line_MHz": 6.79}, "P1": {"Vzz_1e21_V_per_m2": -3.5, "asymmetry": 0.35}, "P2": {"Vzz_1e21_V_per_m2": -1.82, "asymmetry": 0.12}, "P3": {"Vzz_1e21_V_per_m2": 1.33, "asymmetry": 0.56}, "O1": {"Vzz_1e21_V_per_m2": 10.0, "asymmetry": 0.46, "isotope": "17O", "quadrupole_coupling_size_MHz": 6.21, "highest_NQR_line_MHz": 1.79}, "O2": {"Vzz_1e21_V_per_m2": 9.55, "asymmetry": 0.98, "isotope": "17O", "quadrupole_coupling_size_MHz": 5.91, "highest_NQR_line_MHz": 1.57}, "O3": {"Vzz_1e21_V_per_m2": 8.79, "asymmetry": 0.18, "isotope": "17O", "quadrupole_coupling_size_MHz": 5.44, "highest_NQR_line_MHz": 1.62}, "O4": {"Vzz_1e21_V_per_m2": 9.6, "asymmetry": 0.65, "isotope": "17O", "quadrupole_coupling_size_MHz": 5.94, "highest_NQR_line_MHz": 1.67}, "O5": {"Vzz_1e21_V_per_m2": 10.6, "asymmetry": 0.18, "isotope": "17O", "quadrupole_coupling_size_MHz": 6.59, "highest_NQR_line_MHz": 1.96}, "O6": {"Vzz_1e21_V_per_m2": 9.81, "asymmetry": 0.63, "isotope": "17O", "quadrupole_coupling_size_MHz": 6.07, "highest_NQR_line_MHz": 1.71}, "O7": {"Vzz_1e21_V_per_m2": 11.1, "asymmetry": 0.09, "isotope": "17O", "quadrupole_coupling_size_MHz": 6.85, "highest_NQR_line_MHz": 2.05}, "O8": {"Vzz_1e21_V_per_m2": 8.67, "asymmetry": 0.66, "isotope": "17O", "quadrupole_coupling_size_MHz": 5.36, "highest_NQR_line_MHz": 1.5}, "O9": {"Vzz_1e21_V_per_m2": 10.2, "asymmetry": 0.86, "isotope": "17O", "quadrupole_coupling_size_MHz": 6.31, "highest_NQR_line_MHz": 1.71}, "O10": {"Vzz_1e21_V_per_m2": 9.37, "asymmetry": 0.75, "isotope": "17O", "quadrupole_coupling_size_MHz": 5.8, "highest_NQR_line_MHz": 1.6}, "O11": {"Vzz_1e21_V_per_m2": 11.1, "asymmetry": 0.14, "isotope": "17O", "quadrupole_coupling_size_MHz": 6.89, "highest_NQR_line_MHz": 2.06}, "O12": {"Vzz_1e21_V_per_m2": 9.78, "asymmetry": 0.7, "isotope": "17O", "quadrupole_coupling_size_MHz": 6.05, "highest_NQR_line_MHz": 1.68}}}, "structure": {"cell": {"a": 6.281, "b": 7.864, "c": 9.25, "alpha": 105.18, "beta": 108.15, "gamma": 101.58}, "sites": [["Mg", "1a", 0, 0, 0], ["Mg", "2i", 0.2839, 0.8098, 0.2904], ["Cr", "2i", 0.0508, 0.716, 0.5232], ["Cr", "2i", 0.3821, 0.4593, 0.1101], ["P", "2i", 0.0939, 0.5963, 0.8338], ["P", "2i", 0.2252, 0.1471, 0.7668], ["P", "2i", 0.3914, 0.234, 0.3669], ["O", "2i", 0.0119, 0.1876, 0.6577], ["O", "2i", 0.0708, 0.5484, 0.6543], ["O", "2i", 0.1159, 0.7914, 0.9171], ["O", "2i", 0.1205, 0.536, 0.1599], ["O", "2i", 0.2082, 0.9465, 0.7027], ["O", "2i", 0.2231, 0.1994, 0.9408], ["O", "2i", 0.2458, 0.2863, 0.4648], ["O", "2i", 0.2677, 0.0383, 0.2371], ["O", "2i", 0.3154, 0.5426, 0.9186], ["O", "2i", 0.3728, 0.7633, 0.5066], ["O", "2i", 0.4493, 0.3714, 0.2856], ["O", "2i", 0.4568, 0.2657, 0.7694]], "relaxed_in": "r²SCAN+U (U = 1 eV on Cr)", "starting_structure": "a calculated one from the Open Quantum Materials Database"}, "ground_state": {"method": "r²SCAN+U", "program": "dft", "energy_above_hull_meV_per_atom": 0, "magnetic_order": "antiferromagnetic"}, "notes_on_the_results": {"notes": ["Where the asymmetry is near 1, Vzz's sign and axis say little."]}, "run_times": {"this_property": ["r²SCAN+U single point with electric field gradients (74 atoms, 48 k-points, spin-polarised): 1.7 min on 16 vCPUs (AMD EPYC)."]}}